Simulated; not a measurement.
{"formula": "MgFeCrO4", "space_group": "Imma", "property": "magnetic ground state among collinear orders", "method": {"name": "r²SCAN+U (U = 2.5 eV on Fe and 1 eV on Cr)", "program": "dft", "known_error": "On oxides and halides with a U in our tests, it told rightly whether a magnet has a net moment or is an antiferromagnet in 158 of 184, missed measured ordered moments by 0.3 μB on average, and gave an order to 10 of 11 that really have none. Its competing phases and elements may have used one too. Put on one zero, their energies agreed within 0.13 meV per atom in nine of ten, but about one magnetic run in fifty ended in another state."}, "notes": ["The moments are spins alone, and a site's is that within a sphere whose radius is about 0.4 of its atom's shortest bond.", "A label such as O1 counts that element's sites, in the structure's order.", "In our tests on oxides, the gap in r²SCAN with a U missed measured ones by 0.5 eV on average, and was about as often too wide as too narrow."], "caution": "Some of these results are doubtful; see the notes after them.", "values": {"magnetic_order": "ferrimagnetic", "kind_of_order_is_decided_in_this_method": true, "net_moment_μB_per_formula_unit": 2.0, "magnetisation_T": 0.31, "site_moments_μB": {"Fe": 4.01, "Cr": -2.45, "O1": 0.2, "O2": 0.09}, "list_of_orders": [{"order": "the ground state's order (spins opposed in none of the Fe–Fe pairs at 2.97 Å, all of the Cr–Fe pairs at 2.98 Å and none of the Cr–Cr pairs at 2.98 Å)", "energy_meV_per_magnetic_atom": -37}, {"order": "spins opposed in half of the Fe–Fe pairs at 2.97 Å, 3/4 of the Cr–Fe pairs at 2.98 Å and half of the Cr–Cr pairs at 2.98 Å", "energy_meV_per_magnetic_atom": -33}, {"order": "spins opposed in none of the Fe–Fe pairs at 2.97 Å, half of the Cr–Fe pairs at 2.98 Å and all of the Cr–Cr pairs at 2.98 Å", "energy_meV_per_magnetic_atom": -28}, {"order": "spins opposed in all of the Fe–Fe pairs at 2.97 Å, half of the Cr–Fe pairs at 2.98 Å and all of the Cr–Cr pairs at 2.98 Å", "energy_meV_per_magnetic_atom": -23}, {"order": "parallel spins", "energy_meV_per_magnetic_atom": 0}]}, "structure": {"cell": {"a": 5.944, "b": 5.956, "c": 8.386}, "sites": [["Mg", "4e", 0, 0.25, 0.6267], ["Fe", "4c", 0.25, 0.25, 0.25], ["Cr", "4a", 0, 0, 0], ["O", "8h", 0, 0.0192, 0.2378], ["O", "8i", 0.2257, 0.25, 0.0076]], "relaxed_in": "r²SCAN+U (U = 2.5 eV on Fe and 1 eV on Cr)", "starting_structure": "a calculated one from the Materials Project"}, "ground_state": {"method": "r²SCAN+U", "program": "dft", "energy_above_hull_meV_per_atom": 21}, "notes_on_the_results": {"notes": ["By their coarse meshes of k-points, the list's energies can be several meV off.", "Spins are opposed in all of the Cr–Fe pairs at 2.97 Å and in none of the Fe–Fe pairs at 2.97 Å.", "This is the lowest state found from 12 collinear starts. The list's distances and energies, per Fe or Cr atom, are from rougher runs with fewer k-points, on the structure relaxed from parallel spins. With the two compared states relaxed and with the full k-points, this state lies 38 meV per Fe or Cr atom below parallel spins. The list leaves out further states, from −24 up."]}}